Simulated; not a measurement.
{"material": "amorphous Al₆₀Si₄₀ oxide", "family": "silicate glasses and oxynitrides", "design": {"base": "Si", "second": "Al", "second_percent": 60, "third": null, "third_percent": 0, "fourth": null, "fourth_percent": 0, "nitrogen": 0}, "nominal_atomic_percent": {"Al": 22.22, "O": 62.96, "Si": 14.81}, "method": "One cell of this glass, which learned potentials quenched from the melt and DFT then relaxed. One cell's values scatter about the glass's. Springs kept the hot anions from pairing. So fast a quench leaves more disorder than a real glass has, and the composition may really crystallise or unmix. VASP then calculated the cells in r²SCAN+rVV10 at one k-point, without spin. A cell counts as relaxed if no force is over 0.15 eV/Å. A learned potential proposes how the ions follow a strain or a field, and directions in which it slides are pinned. That can leave one cell's modulus a fifth too high. The moduli are Voigt's averages, an upper bound. Neighbours are counted within 1.32 times the cation's usual distance to its three nearest anions, and their means are over the cations. The mean bond length averages each kind of bond's median. The formation energy is from the elements' crystals and molecules, whose runs had their own cutoff and k-meshes, with no correction. The electrons' responses are plain r²SCAN's. The spectrum is of independent electrons on a finer mesh, with the empty bands raised by HSE06's shift. Tauc's line is fitted where α is 30,000 to 200,000 per cm, and no gap is given where it ends well below the cells' lowest transitions. The index is at 633 nm, from ε∞ in a finite field, with that spectrum's dispersion.", "check_against_measurements": {"summary": "Against measurements on dense films and bulk glasses of oxides and oxynitrides, this method's mean error, and its root-mean-square error in a change, were: density 1% low and 5% (45 cases); Young's modulus 18% low and 21% (29 cases); index 1% high and 3% (34 cases); dielectric constant κ 3% low and 37% (76 cases); Tauc gap 13% low and 23% (31 cases, and 1 with no value). Over amorphous materials of all sorts, they were 1% high and 2% for 50 bond lengths, and 1% high and 13% for 53 coordination numbers. No formation energy or thermal conductivity was compared.", "properties": {"density": {"bar": "met", "least_change_taken_as_resolved": "12%"}, "Young's modulus": {"bar": "missed, with an error in a change of 21% (23% among films), against a bar of 11% and 64% for predicting no change", "least_change_taken_as_resolved": "26%"}, "refractive index": {"bar": "missed, with an error in a change of 4.1% among films, against a bar of 3.5% and 19% for predicting no change", "least_change_taken_as_resolved": "7%"}, "dielectric constant κ": {"bar": "missed, with an error in a change of 37% (45% among films), against a bar of 15% and 90% for predicting no change", "least_change_taken_as_resolved": "45%"}, "Tauc gap": {"bar": "missed, with an error in a change of 23%, against a bar of 9% and 39% for predicting no change", "least_change_taken_as_resolved": "26%"}, "mean bond length": {"bar": "missed, with an error in a change of 2.7% among films, against a bar of 2% and 22% for predicting no change", "least_change_taken_as_resolved": "4%"}, "mean coordination number": {"bar": "missed, with an error in a change of 13% (15% among films), against a bar of 10% and 69% for predicting no change", "least_change_taken_as_resolved": "17%"}}}, "atoms_in_the_cell": {"Al": 22, "O": 63, "Si": 15}, "density_g_per_cm3": 2.653, "youngs_modulus_gpa": 95.866, "mean_coordination": 4.162, "mean_bond_length_angstrom": 1.72, "formation_energy_ev_per_atom": -3.053, "static_dielectric_constant": 5.847, "refractive_index": 1.571, "tauc_gap_ev": 6.088, "bulk_modulus_gpa": 63.151, "shear_modulus_gpa": 38.439, "electronic_dielectric_constant": 2.435, "hse06_gap_between_levels_at_gamma_ev": 5.48, "failures": [], "structure_from_the_learned_potential": {"cubic_cell_side_angstrom": 10.831, "positions_angstrom": {"Al": [[4.724, 3.959, 7.585], [6.812, 8.005, 6.265], [6.639, 8.217, 1.434], [7.421, 0.292, 5.549], [3.963, 7.693, 4.911], [9.573, 3.809, 10.792], [2.041, 2.34, 3.87], [9.287, 2.087, 7.34], [3.006, 0.759, 1.167], [5.113, 10.239, 6.668], [2.624, 5.916, 1.005], [7.603, 5.554, 0.644], [10.166, 2.638, 4.926], [10.362, 4.82, 7.678], [7.198, 2.244, 10.811], [5.661, 2.117, 2.201], [1.405, 8.395, 10.023], [4.296, 10.805, 3.902], [0.065, 6.515, 0.692], [6.529, 6.37, 3.515], [8.533, 1.198, 2.649], [10.807, 8.163, 4.544]], "O": [[6.239, 2.738, 3.724], [4.254, 3.94, 9.247], [1.065, 5.708, 1.95], [5.164, 8.517, 5.981], [7.849, 10.778, 3.696], [9.478, 8.612, 3.52], [1.884, 10.027, 9.583], [10.807, 6.431, 4.151], [1.008, 9.59, 4.33], [7.801, 9.28, 5.545], [10.778, 8.045, 6.274], [6.263, 1.325, 9.665], [0.658, 3.733, 3.971], [1.63, 6.709, 10.566], [0.674, 1.458, 4.869], [3.813, 10.117, 7.738], [2.726, 9.858, 1.332], [4.408, 0.888, 2.404], [0.881, 5.813, 7.288], [9.396, 5.719, 0.706], [2.851, 0.659, 4.633], [8.857, 2.711, 3.638], [3.962, 9.015, 3.585], [10.13, 0.841, 2.24], [7.722, 3.978, 5.57], [10.76, 8.324, 0.325], [8.1, 8.682, 0.688], [1.476, 10.544, 6.796], [3.757, 4.541, 6.225], [7.546, 4.991, 3.195], [2.435, 5.635, 4.088], [3.332, 1.85, 10.731], [10.226, 4.275, 9.272], [10.16, 3.45, 6.529], [0.564, 1.044, 10.817], [3.41, 7.254, 1.736], [7.191, 6.2, 9.913], [1.757, 8.194, 8.17], [5.45, 3.038, 0.734], [3.275, 4.392, 0.783], [6.89, 8.231, 3.303], [10.403, 1.218, 8.303], [7.083, 7.864, 7.911], [8.877, 1.294, 5.793], [7.813, 3.865, 0.331], [5.21, 2.288, 7.306], [10.686, 3.293, 1.219], [2.534, 7.54, 5.851], [9.483, 10.232, 9.901], [6.655, 0.162, 7.259], [5.218, 9.115, 1.224], [6.083, 5.072, 7.379], [6.459, 6.489, 1.649], [9.283, 7.674, 9.274], [1.774, 1.67, 2.209], [4.813, 6.104, 4.261], [7.182, 6.514, 5.395], [7.195, 1.423, 1.581], [9.009, 1.934, 10.438], [3.495, 3.346, 3.9], [5.562, 0.137, 5.082], [7.766, 2.52, 7.984], [8.615, 5.729, 7.518]], "Si": [[3.68, 4.768, 4.662], [8.088, 9.171, 3.919], [10.107, 0.893, 9.825], [2.273, 9.854, 8.031], [6.43, 1.63, 8.112], [9.3, 8.775, 10.488], [1.421, 0.006, 5.204], [4.043, 3.303, 10.696], [7.353, 5.24, 6.487], [0.306, 1.781, 1.411], [0.936, 5.327, 3.569], [7.991, 6.845, 8.728], [3.791, 8.785, 1.88], [1.251, 7.293, 6.829], [7.531, 3.628, 4.0]]}}, "structure_relaxed_by_dft": {"cubic_cell_side_angstrom": 10.819, "positions_angstrom": {"Al": [[4.716, 3.958, 7.571], [6.815, 7.994, 6.251], [6.619, 8.21, 1.425], [7.417, 0.293, 5.543], [3.965, 7.69, 4.91], [9.563, 3.811, 10.792], [2.044, 2.333, 3.877], [9.281, 2.09, 7.326], [2.997, 0.752, 1.172], [5.116, 10.226, 6.665], [2.623, 5.913, 1.005], [7.594, 5.547, 0.652], [10.158, 2.635, 4.915], [10.37, 4.806, 7.673], [7.188, 2.243, 10.801], [5.653, 2.104, 2.195], [1.396, 8.392, 10.012], [4.297, 10.797, 3.904], [0.066, 6.515, 0.703], [6.519, 6.362, 3.505], [8.528, 1.195, 2.641], [10.78, 8.144, 4.532]], "O": [[6.235, 2.733, 3.711], [4.25, 3.93, 9.235], [1.065, 5.702, 1.948], [5.169, 8.511, 5.976], [7.838, 10.771, 3.688], [9.46, 8.595, 3.497], [1.876, 10.027, 9.579], [10.769, 6.41, 4.148], [0.998, 9.567, 4.317], [7.799, 9.271, 5.534], [10.755, 8.029, 6.263], [6.26, 1.324, 9.653], [0.656, 3.72, 3.966], [1.628, 6.714, 10.561], [0.67, 1.454, 4.861], [3.801, 10.111, 7.716], [2.701, 9.843, 1.348], [4.401, 0.88, 2.402], [0.892, 5.805, 7.276], [9.388, 5.709, 0.714], [2.847, 0.65, 4.628], [8.855, 2.707, 3.622], [3.964, 9.012, 3.591], [10.123, 0.82, 2.234], [7.721, 3.971, 5.555], [10.744, 8.32, 0.336], [8.078, 8.676, 0.679], [1.454, 10.532, 6.786], [3.732, 4.549, 6.234], [7.549, 4.991, 3.18], [2.423, 5.633, 4.089], [3.325, 1.842, 10.723], [10.215, 4.279, 9.272], [10.154, 3.449, 6.519], [0.571, 1.054, 10.805], [3.407, 7.241, 1.755], [7.2, 6.185, 9.904], [1.738, 8.192, 8.167], [5.445, 3.032, 0.734], [3.266, 4.384, 0.791], [6.869, 8.223, 3.293], [10.398, 1.226, 8.29], [7.092, 7.846, 7.895], [8.868, 1.3, 5.78], [7.804, 3.858, 0.343], [5.211, 2.29, 7.285], [10.666, 3.286, 1.235], [2.538, 7.547, 5.852], [9.482, 10.222, 9.881], [6.658, 0.16, 7.256], [5.201, 9.116, 1.223], [6.08, 5.062, 7.361], [6.44, 6.483, 1.64], [9.289, 7.663, 9.263], [1.779, 1.666, 2.213], [4.806, 6.098, 4.264], [7.182, 6.505, 5.377], [7.185, 1.41, 1.576], [8.998, 1.935, 10.427], [3.493, 3.342, 3.905], [5.567, 0.14, 5.077], [7.763, 2.529, 7.97], [8.618, 5.712, 7.507]], "Si": [[3.669, 4.77, 4.667], [8.073, 9.162, 3.905], [10.101, 0.898, 9.813], [2.26, 9.852, 8.021], [6.429, 1.631, 8.099], [9.289, 8.77, 10.476], [1.41, 10.819, 5.192], [4.035, 3.297, 10.687], [7.354, 5.233, 6.473], [0.311, 1.775, 1.42], [0.926, 5.315, 3.564], [7.998, 6.828, 8.714], [3.779, 8.776, 1.89], [1.251, 7.29, 6.82], [7.53, 3.625, 3.984]]}}, "run_times": ["melt and quench on the learned potential PET-MAD-S 1.6 (with VASP's single points, to correct its pressure), 4 runs (100 atoms): 6,080 to 8,054 s each on 4 vCPUs (AMD EPYC).", "r²SCAN+rVV10 relaxation in VASP, 6 runs (97 to 100 atoms): 155 to 364 s each on 16 vCPUs (AMD EPYC, Intel Xeon).", "r²SCAN response to a field in VASP, 4 runs (97 to 100 atoms): 439 to 1,642 s each on 16 vCPUs (AMD EPYC, Intel Xeon).", "r²SCAN+rVV10 force constants in VASP, 4 runs (97 to 100 atoms): 349 to 733 s each on 16 vCPUs (AMD EPYC).", "r²SCAN+rVV10 elastic constants in VASP, 6 runs (97 to 100 atoms): 532 to 925 s each on 16 vCPUs (AMD EPYC, Intel Xeon).", "HSE06 levels in VASP, 4 runs (97 to 100 atoms): 79 to 118 s each on 16 vCPUs (AMD EPYC, Intel Xeon).", "r²SCAN optical spectrum in VASP, 4 runs (97 to 100 atoms): 299 to 485 s each on 16 vCPUs (AMD EPYC).", "melt and quench on the learned potential PET-MAD-S 1.6, 2 runs (97 atoms): 4,345 to 4,425 s each on 4 vCPUs (Intel Xeon)."]}